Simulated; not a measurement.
{"series": "H in the O vacancy → the vacancy + H on a nearby anion, in a cell of charge +1, at the vacancy that O257 leaves in a stack of amorphous HfO₂ on amorphous InGa₃Zn₂O₈, and in stacks made from the same glass, by the channel's share of In among In and Ga", "what_changes": "the channel's share of In among In and Ga, and with it the glass's own bonds and built-in field, as it rearranged when its cations were replaced. So a change between members is partly an accident of this small cell, and needn't have the sign of the mean over a film", "about": "These values are gathered from the members' own records, and the series may have further members that aren't given here. A pair of members is compared in the methods that have both. The methods disagree on it if two put it in opposite orders, each by more than any stated margin, and it's otherwise too close to tell if one is within that margin. Signs are counted likewise. A percentage is null where the mean size is within the margin. Agreement between methods doesn't show that they're right.", "quantities": [{"quantity": "the barrier from the start, in eV", "methods_and_checks": ["Plane-wave PAW DFT, with waves that fade out about a cutoff of 510 eV and end at 561, the one k-point (¼, ¼, ¼) and 0.01 eV of Gaussian smearing. A learned potential proposed each route, and r²SCAN and HSE06 each relaxed its ends and its elastic band, unless a member's note says otherwise. The other hybrids are single points on HSE06's path, and the other functionals on r²SCAN's. Each member has its own lowest route, so the partner atoms can differ, as well as what the series changes. A route has a start and an end. Each is this route's own local minimum, with the reactants or the products side by side, and their lowest form can lie well under it. Against 10 measured activation energies of H₂'s reaction with dangling bonds and of the H's loss, with zero-point terms, HSE06 was 0.35 eV off on average (16% of their size). That missed our marks, but beat predicting no change between like cases. The others' mean misses were: HISS 0.36 eV (17%), r²SCAN 0.39 eV (18%). At the Si and Ge of a channel, its barriers counted from H₂ in the gas were on average 0.33 eV too low (21%), and its energies to free an H atom 0.48 eV too high (18%). Some of the measured barriers count from H₂ dissolved in the oxide, which could move that first error by 0.1 eV (6%) either way. Those are all in Si, SiGe, SiC or SiO₂, and no other material's, passivant's or step's energy was checked."], "members": [{"member": "25%: a vacancy of O, with amorphous InGa₃Zn₂O₈", "HSE06": 0.85, "HISS": 1.04, "r²SCAN": 0.81}, {"member": "50%: a vacancy of O, with amorphous InGaZnO₄", "note": "In HSE06 and r²SCAN an atom over 5 Å away moves by over 0.4 Å between the ends, so the energies may include a change in the stack itself. The two paths differ in whether Zn58–O90, O64–Hf180, In23–O91, In23–O79, Zn60–O213 and O64–Hf173 change, so some of the functionals' spread may come from that.", "HSE06": 0.89, "HISS": 1.1, "r²SCAN": 0.86}, {"member": "75%: a vacancy of O, with amorphous In₃GaZn₂O₈", "note": "In r²SCAN another route's end, with the products placed otherwise, lies 0.14 eV under this one's, so the barrier from there is that much higher.", "HSE06": 1.41, "HISS": 1.56, "r²SCAN": 1.4}], "agreement": {"margin": 0.05, "all methods": {"on_each_member's_sign": {"agree": 3, "disagree": 0}, "on_each_pair's_order": {"agree": 2, "disagree": 0, "too_close_to_tell": 1}}, "HISS against HSE06": {"on_each_member's_sign": {"agree": 3, "disagree": 0}, "on_each_pair's_order": {"agree": 2, "disagree": 0, "too_close_to_tell": 1}, "mean_difference": 0.183, "mean_absolute_difference_as_percent_of_the_mean_size": 17.5, "mean_absolute_difference_in_changes_between_members_as_percent_of_their_mean_size": 10.7}, "r²SCAN against HSE06": {"on_each_member's_sign": {"agree": 3, "disagree": 0}, "on_each_pair's_order": {"agree": 2, "disagree": 0, "too_close_to_tell": 1}, "mean_difference": -0.0267, "mean_absolute_difference_as_percent_of_the_mean_size": 2.5, "mean_absolute_difference_in_changes_between_members_as_percent_of_their_mean_size": 5.4}}}, {"quantity": "the reverse barrier, in eV", "methods_and_checks": ["Plane-wave PAW DFT, with waves that fade out about a cutoff of 510 eV and end at 561, the one k-point (¼, ¼, ¼) and 0.01 eV of Gaussian smearing. A learned potential proposed each route, and r²SCAN and HSE06 each relaxed its ends and its elastic band, unless a member's note says otherwise. The other hybrids are single points on HSE06's path, and the other functionals on r²SCAN's. Each member has its own lowest route, so the partner atoms can differ, as well as what the series changes. A route has a start and an end. Each is this route's own local minimum, with the reactants or the products side by side, and their lowest form can lie well under it. Against 10 measured activation energies of H₂'s reaction with dangling bonds and of the H's loss, with zero-point terms, HSE06 was 0.35 eV off on average (16% of their size). That missed our marks, but beat predicting no change between like cases. The others' mean misses were: HISS 0.36 eV (17%), r²SCAN 0.39 eV (18%). At the Si and Ge of a channel, its barriers counted from H₂ in the gas were on average 0.33 eV too low (21%), and its energies to free an H atom 0.48 eV too high (18%). Some of the measured barriers count from H₂ dissolved in the oxide, which could move that first error by 0.1 eV (6%) either way. Those are all in Si, SiGe, SiC or SiO₂, and no other material's, passivant's or step's energy was checked."], "members": [{"member": "25%: a vacancy of O, with amorphous InGa₃Zn₂O₈", "HSE06": 1.18, "HISS": 1.32, "r²SCAN": 1.09}, {"member": "50%: a vacancy of O, with amorphous InGaZnO₄", "note": "In HSE06 and r²SCAN an atom over 5 Å away moves by over 0.4 Å between the ends, so the energies may include a change in the stack itself. The two paths differ in whether Zn58–O90, O64–Hf180, In23–O91, In23–O79, Zn60–O213 and O64–Hf173 change, so some of the functionals' spread may come from that.", "HSE06": 1.09, "HISS": 1.17, "r²SCAN": 0.96}, {"member": "75%: a vacancy of O, with amorphous In₃GaZn₂O₈", "note": "In r²SCAN another route's end, with the products placed otherwise, lies 0.14 eV under this one's, so the barrier from there is that much higher.", "HSE06": 1.32, "HISS": 1.4, "r²SCAN": 1.26}], "agreement": {"margin": 0.05, "all methods": {"on_each_member's_sign": {"agree": 3, "disagree": 0}, "on_each_pair's_order": {"agree": 3, "disagree": 0}}, "HISS against HSE06": {"on_each_member's_sign": {"agree": 3, "disagree": 0}, "on_each_pair's_order": {"agree": 3, "disagree": 0}, "mean_difference": 0.1, "mean_absolute_difference_as_percent_of_the_mean_size": 8.4, "mean_absolute_difference_in_changes_between_members_as_percent_of_their_mean_size": 26.1}, "r²SCAN against HSE06": {"on_each_member's_sign": {"agree": 3, "disagree": 0}, "on_each_pair's_order": {"agree": 3, "disagree": 0}, "mean_difference": -0.0933, "mean_absolute_difference_as_percent_of_the_mean_size": 7.8, "mean_absolute_difference_in_changes_between_members_as_percent_of_their_mean_size": 30.4}}}, {"quantity": "the reaction energy, in eV", "methods_and_checks": ["Plane-wave PAW DFT, with waves that fade out about a cutoff of 510 eV and end at 561, the one k-point (¼, ¼, ¼) and 0.01 eV of Gaussian smearing. A learned potential proposed each route, and r²SCAN and HSE06 each relaxed its ends and its elastic band, unless a member's note says otherwise. The other hybrids are single points on HSE06's path, and the other functionals on r²SCAN's. Each member has its own lowest route, so the partner atoms can differ, as well as what the series changes. A route has a start and an end. Each is this route's own local minimum, with the reactants or the products side by side, and their lowest form can lie well under it. Against 10 measured activation energies of H₂'s reaction with dangling bonds and of the H's loss, with zero-point terms, HSE06 was 0.35 eV off on average (16% of their size). That missed our marks, but beat predicting no change between like cases. The others' mean misses were: HISS 0.36 eV (17%), r²SCAN 0.39 eV (18%). At the Si and Ge of a channel, its barriers counted from H₂ in the gas were on average 0.33 eV too low (21%), and its energies to free an H atom 0.48 eV too high (18%). Some of the measured barriers count from H₂ dissolved in the oxide, which could move that first error by 0.1 eV (6%) either way. Those are all in Si, SiGe, SiC or SiO₂, and no other material's, passivant's or step's energy was checked."], "members": [{"member": "25%: a vacancy of O, with amorphous InGa₃Zn₂O₈", "HSE06": -0.34, "HISS": -0.28, "r²SCAN": -0.29}, {"member": "50%: a vacancy of O, with amorphous InGaZnO₄", "note": "In HSE06 and r²SCAN an atom over 5 Å away moves by over 0.4 Å between the ends, so the energies may include a change in the stack itself. The two paths differ in whether Zn58–O90, O64–Hf180, In23–O91, In23–O79, Zn60–O213 and O64–Hf173 change, so some of the functionals' spread may come from that.", "HSE06": -0.2, "HISS": -0.07, "r²SCAN": -0.1}, {"member": "75%: a vacancy of O, with amorphous In₃GaZn₂O₈", "note": "In r²SCAN another route's end, with the products placed otherwise, lies 0.14 eV under this one's, so the barrier from there is that much higher.", "HSE06": 0.09, "HISS": 0.16, "r²SCAN": 0.14}], "agreement": {"margin": 0.05, "all methods": {"on_each_member's_sign": {"agree": 3, "disagree": 0}, "on_each_pair's_order": {"agree": 3, "disagree": 0}}, "HISS against HSE06": {"on_each_member's_sign": {"agree": 3, "disagree": 0}, "on_each_pair's_order": {"agree": 3, "disagree": 0}, "mean_difference": 0.0867, "mean_absolute_difference_as_percent_of_the_mean_size": 41.3, "mean_absolute_difference_in_changes_between_members_as_percent_of_their_mean_size": 16.3}, "r²SCAN against HSE06": {"on_each_member's_sign": {"agree": 3, "disagree": 0}, "on_each_pair's_order": {"agree": 3, "disagree": 0}, "mean_difference": 0.0667, "mean_absolute_difference_as_percent_of_the_mean_size": 31.7, "mean_absolute_difference_in_changes_between_members_as_percent_of_their_mean_size": 11.6}}}]}